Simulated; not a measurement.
{"formula": "Cu2ZrTeS2", "space_group": "C2/m", "property": "band gap", "method": {"name": "HSE06, without phonons or spin–orbit coupling, but for the values that name the coupling", "program": "dft", "known_error": "In our tests on nine compounds of Cu with an early transition metal, HSE06 was usually too wide, by 0.3 eV on average, and in two such oxides of Ag it was within 0.25."}, "notes": ["The change that spin–orbit coupling makes to the gap is from HSE06 made self-consistent with it.", "Coordinates of k are in the reciprocal axes of the conventional cell."], "structure": {"cell": {"a": 19.455, "b": 3.854, "c": 6.899, "beta": 100.72}, "sites": [["Cu", "4i", 0.0529, 0, 0.1505], ["Cu", "4i", 0.2957, 0, 0.5186], ["Zr", "4i", 0.3415, 0, 0.9539], ["Te", "4i", 0.0773, 0, 0.7901], ["S", "4i", 0.2454, 0, 0.2083], ["S", "4i", 0.405, 0, 0.6813]], "relaxed_in": "r²SCAN", "starting_structure": "a calculated one from the Open Quantum Materials Database"}, "values": {"band_gap_eV": 0.67, "gap_type": "indirect", "valence_top_at": "Γ", "conduction_bottom_at": "zone-boundary point k = (0, 0, 0.5)", "least_direct_gap_eV": 0.75, "least_direct_gap_at": "zone-boundary point k = (0, 0, 0.5)", "band_gap_with_spin_orbit_eV": 0.62, "least_direct_gap_with_spin_orbit_eV": 0.72}, "ground_state": {"method": "r²SCAN", "program": "dft", "energy_above_hull_meV_per_atom": 79, "band_gap_eV": 0.27, "band_gap_with_spin_orbit_eV": 0.24, "magnetic_order": "none"}, "notes_on_the_results": {"notes": ["The coupling changes the ground state's gap by at most a third, and on average narrows its direct gaps by under a third of the least one, so the bands are taken not to be inverted by it."]}, "run_times": {"this_property": ["HSE06 single point with band energies, 6 runs (12 atoms): from 16 s (25 k-points, bands at 5 k-points) to 38 s (36 k-points, bands at 4 k-points) on 16 vCPUs, summing to 2.7 min.", "HSE06 single point, 3 runs (12 atoms): from 10 s (25 k-points) to 23 s (80 k-points) on 16 vCPUs (AMD EPYC), summing to 46 s.", "HSE06+SOC single point with band energies, 2 runs (12 atoms, 36 k-points): 1.7 min (bands at 1 k-point) and 2.4 min (bands at 5 k-points) on 32 vCPUs (Intel Xeon).", "Together these used 3.1 vCPU-hours."]}}